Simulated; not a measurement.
{"formula": "Ti(SO3)2", "space_group": "P2_1/c", "property": "orbital make-up of the electronic states", "method": {"name": "r²SCAN+U (U = 1.4 eV on Ti), with Löwdin's projections of the states", "program": "our DFT code", "known_error": "In our tests on eleven compounds of Cr to Ni, VASP's U, which acts on other orbitals than our DFT code's, gave the d states 1 to 9 points more of the valence edge, in one made the lowest empty state another band's, and moved the d states' centre up by up to 0.4 eV and the anion's p down by up to 0.6 in the five where those were compared, while another choice of orbitals often changes a share by 10 to 60% of itself."}, "notes": ["Our DFT code projects the states on free atoms' orbitals, made orthogonal by Löwdin's method, and our own script averages over energy, so counts and shares are approximate.", "A shell's centre is the mean energy of the middle 80% of its filled states, over all its element's atoms, and its marks are the means around their 10% and 90% points. Its count includes its share of the bonds, so a formally empty shell has one too.", "What a shell has below the lowest energy that is counted, as in the 2s bands of N, O and F, is left out, so its count can be short.", "Energies are from the valence-band top, and states are counted down to −12 eV. A shell may have gaps between its marks, so its centre is a mean and needn't be a level. Weight in a distant band can pull a mark far out, and the centre too.", "The U lowers the filled states of the shell that it acts on and raises the empty ones, so these figures depend on its size.", "The shares of the highest filled and the lowest empty state are means over any states that are degenerate with them. Those within 0.3 eV can differ, since a flatter band nearby can outweigh that state.", "The rest of the states lies in shells that aren't named, such as most elements' outer s, or in no orbital, as between the atoms. Most metals' empty p shells aren't projected on, so their neighbours' counts and shares take in part of that weight.", "The remaining notes are on the crystal's structure and ground state.", "In our tests on oxides, the gap in r²SCAN with a U missed measured ones by 0.5 eV on average, and was about as often too wide as too narrow."], "values": {"filled_shells": {"Ti 3d": {"electrons_per_atom": 1.9, "centre_eV": -4.4, "lower_mark_eV": -8.8, "upper_mark_eV": -1.1}, "S 3p": {"electrons_per_atom": 2.0, "centre_eV": -5.36, "lower_mark_eV": -7.5, "upper_mark_eV": -0.5}, "O 2p": {"electrons_per_atom": 4.8, "centre_eV": -3.79, "lower_mark_eV": -8.0, "upper_mark_eV": -1.1}}, "shares_within_0.3_eV_of_the_valence_band_top_percent": {"O 2p": 58, "S 3p": 20, "Ti 3d": 3, "the rest": 19}, "shares_within_0.3_eV_of_the_conduction_band_bottom_percent": {"Ti 3d": 81, "O 2p": 9, "S 3p": 5, "the rest": 4}, "shares_of_the_highest_filled_state_percent": {"O 2p": 59, "S 3p": 21, "the rest": 20}, "shares_of_the_lowest_empty_state_percent": {"Ti 3d": 83, "S 3p": 8, "O 2p": 4, "the rest": 4}}, "structure": {"cell": {"a": 4.69, "b": 8.009, "c": 6.809, "beta": 111.29}, "sites": [["Ti", "2a", 0, 0, 0], ["S", "4e", 0.3538, 0.1366, 0.6832], ["O", "4e", 0.1263, 0.0449, 0.7573], ["O", "4e", 0.2433, 0.1803, 0.1608], ["O", "4e", 0.3509, 0.6503, 0.6195]], "relaxed_in": "r²SCAN+U (U = 1.4 eV on Ti)", "starting_structure": "a guess, made by putting other elements into another crystal's structure, and relaxing or resizing it with learned potentials"}, "ground_state": {"method": "r²SCAN+U", "program": "our DFT code", "energy_above_hull_meV_per_atom": 62, "magnetic_order": "none"}, "run_times": {"this_property": ["Our DFT code, r²SCAN+U single point with density of states (18 atoms, 72 k-points, 819-point k-mesh for the density of states): 31 s on 16 vCPUs (AMD EPYC)."]}}